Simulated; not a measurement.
{"formula": "WFe2Be", "space_group": "Fm-3m", "property": "relaxed structure and formation energy", "method": {"name": "r²SCAN", "program": "dft", "known_error": "On magnetic metals in our tests, it missed measured formation enthalpies by 0.08 eV per atom and volumes by 2% on average."}, "notes": ["A learned potential took the relaxation's first steps, and DFT finished it. No distortion of lower symmetry was looked for, except any that an order of spins or orbitals brings, so the crystal may be unstable against one.", "The values with spin–orbit coupling rest on a further run, with no atom moved and the spins started along c. All the others leave it out.", "The hull is built from a list of measured and predicted phases of these elements, in the same method. Most of those were relaxed by a learned potential and then loosely by DFT, which in a few left the potential's cell as it was.", "In our tests the cohesive energies of 22 transition metals missed by 0.4 eV per atom on average, and a compound carries its elements' errors in proportion.", "The states at the Fermi level are averaged over about 0.1 eV.", "The formation energy is relative to bcc W, ferromagnetic bcc Fe and hcp Be.", "Our list of phases has no other structure of this formula, so none was compared.", "r²SCAN puts the magnetic metals Cr, Fe and Co too low in energy beside many of their compounds, so one that has been made can seem unstable, most of all where that element is among its competing phases. In our tests, the formation energies of CoSb, Co₂P, Zr₂Co, HfCo₂, FeGe, FeSi and Cr₃Si lay about 0.1 to 0.2 eV per atom above measured ones, but those of Pt's alloys with Cr or Fe (CrPt₃, FePt, FePt₃ and Fe₃Pt) lay about as far below.", "r²SCAN can give a metal moments that are too large, or that the real one lacks, and can choose the wrong order."], "caution": "Some of these results are doubtful; see the notes after them.", "structure": {"cell": {"a": 5.724}, "sites": [["W", "4a", 0, 0, 0], ["Fe", "8c", 0.25, 0.25, 0.25], ["Be", "4b", 0.5, 0.5, 0.5]], "relaxed_in": "r²SCAN", "before_relaxation": {"source": "a calculated one from the Alexandria database", "space_group": "Fm-3m", "cell": {"a": 5.658}, "sites": [["W", "4a", 0, 0, 0], ["Fe", "8c", 0.25, 0.25, 0.25], ["Be", "4b", 0.5, 0.5, 0.5]]}}, "values": {"formation_energy_eV_per_atom": 0.106, "energy_above_hull_meV_per_atom": 225, "cohesive_energy_eV_per_atom": 5.17, "band_gap_eV": 0.0, "states_at_fermi_level_per_eV_per_atom": 0.34, "unenhanced_sommerfeld_coefficient_mJ_per_K2_per_mol_of_atoms": 0.81, "density_g_per_cm3": 10.79, "volume_Å3_per_atom": 11.72, "magnetic_order": "antiferromagnetic", "kind_of_order_is_decided_in_this_method": false, "net_moment_μB_per_formula_unit": 0.0, "formation_energy_with_spin_orbit_eV_per_atom": 0.113, "band_gap_with_spin_orbit_eV": 0.0, "states_at_fermi_level_with_spin_orbit_per_eV_per_atom": 0.38, "dimensions_of_bonding": 3, "is_polar": false, "nearest_neighbours_Å": {"Fe–Be": 2.48, "W–Fe": 2.48}, "neighbours": {"W": "8 Fe at 2.48 Å and 6 Be at 2.86 Å", "Fe": "4 Be at 2.48 Å, 4 W at 2.48 Å and 6 Fe at 2.86 Å", "Be": "8 Fe at 2.48 Å and 6 W at 2.86 Å"}, "lowest_mixture_of_other_formulas": [{"formula": "Fe", "share_of_atoms": 0.5}, {"formula": "WBe2", "space_group": "P6_3/mmc", "share_of_atoms": 0.375, "formation_energy_eV_per_atom": -0.317, "structure_is_from": "the Materials Project"}, {"formula": "W", "share_of_atoms": 0.125}], "energy_above_that_mixture_meV_per_atom": 225}, "notes_on_the_results": {"notes": ["The relaxed crystal is itself among the listed phases, one built by analogy with a form of CrFe₂Be.", "The magnetic order is undecided, since the lowest states are too close to rank with confidence.", "In its magnetic order, a distortion strains the crystal by up to 1.0%, which is averaged out in the structure that is given."]}, "run_times": {"relaxation_and_ground_state": ["The learned potential PET-OMat, first guess at the structure, which DFT may not use (4 atoms): 10 s on 4 vCPUs (AMD EPYC).", "r²SCAN single point, 21 runs: from 1 s (4 atoms, 1,024 k-points, light settings) to 2.5 min (8 atoms, 512 k-points, spin-polarised, light settings) on 4 vCPUs, summing to 12 min.", "r²SCAN relaxation, 2 runs (4 atoms): 10 s (17×17×17 k-mesh, 2 steps) and 13 s (1,024 k-points, 4 steps) on 4 vCPUs (AMD EPYC).", "r²SCAN relaxation (8 atoms, 392 k-points, spin-polarised, 7 steps): 64 s on 16 vCPUs (AMD EPYC).", "r²SCAN single point with band energies (8 atoms, 864 k-points, bands at 205 k-points, spin-polarised): 41 s on 16 vCPUs (AMD EPYC).", "r²SCAN single point with density of states (8 atoms, 245 k-points, 1,960-point k-mesh for the density of states, spin-polarised): 21 s on 16 vCPUs (AMD EPYC).", "r²SCAN+SOC single point with density of states (8 atoms, 245 k-points, 1,960-point k-mesh for the density of states): 92 s on 16 vCPUs (AMD EPYC).", "Together these used 1.8 vCPU-hours."]}}